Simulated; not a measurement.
{"property": "capture of carriers at a defect's level", "host": "monoclinic HfO₂", "formula": "HfO2", "space_group": "P2_1/c", "defect": "N on a site of O next to N on a site of O", "symbol": "N_O–N_O", "level": "(+1/0)", "lies_on": "site 2 of O's 2 kinds (3 Hf at a mean 2.08 Å in the crystal) and site 2 of O's 2 kinds (3 Hf at a mean 2.08 Å in the crystal)", "series": ["Capture at the levels of N_O–N_O in monoclinic HfO₂", "Capture at the (+1/0) level of N_O in monoclinic HfO₂, alone and with a neighbouring defect"], "method": "Every value is calculated by DFT, and not measured, in our plane-wave PAW DFT code. Each is under its method's name: the screened hybrid HSE06; DD-r²SCAN, which is r²SCAN with a share of 1/ε∞ = 0.22 of unscreened exact exchange; the middle-range hybrid HISS; or plain r²SCAN, whose gap is too narrow. The cell has 144 sites, on r²SCAN's lattice, with one mean-value k-point and smooth cutoffs centred on 510 eV (HSE06 and HISS) and 540 eV (DD-r²SCAN and r²SCAN). Each charge's start came from a search of many sites, shapes and spins in r²SCAN and HSE06, on an earlier build. HSE06 relaxed those starts. To find two states that a downhill path joins, one charge's structure is then given the other charge and relaxed. Each method relaxed both states at those spins, and followed each along the line through the minima, with closed shells kept unpolarised. Lower electronic states were searched for at both minima's structures, and not at the other points. The points take a looser SCF tolerance than the default, which moved a test's energy by under 0.2 meV. Where the carrier leaves its orbital on the defect, the difference of the two curves is extended as a straight line. Levels have Kumagai and Oba's correction (Phys. Rev. B 89, 195205), and count from that method's own band edges. The ions beyond the cell are added, as a second vibration that a point charge displaces, to the relaxation energies, Huang–Rhys factors, light, barriers and cross-sections. Cross-sections follow Alkauskas, Yan and Van de Walle (Phys. Rev. B 90, 075202), on each method's anharmonic curves. All take HSE06's electron–phonon coupling with the bands within 26 meV of the edge, uncorrected for the cell's charge, and a point charge's Sommerfeld factor at HSE06's harmonic mean mass. That analysis is by our own code. There is no spin–orbit coupling, dispersion term, vibrational entropy or narrowing of the gap by vibrations.", "lab_check": {"result": "This kind missed most of the marks that were set before it was compared with measurements. Only its levels passed. The figures are HSE06's, mostly for Si, Ge and GaN, and no gate oxide or silicon nitride was checked.", "levels": "Passed in HSE06 and DD-r²SCAN, and missed in the other two. 55 of 57 were found, and missed by 0.13 eV on average (10% of the gap), and by up to 0.67. DD-r²SCAN's missed by 0.13, HISS's by 0.18 and r²SCAN's by 0.28. Differences within a host missed by 0.14 eV, which is 90% of their mean size, though those over 0.2 eV had the right sign in 93% of pairs. The only three in oxides (Ga₂O₃ and ZnO) were all about 0.4 eV too shallow (34 to 71% of their depth). HSE06's gaps of GaN and AlN are 8% too narrow, and the other hybrids' 5 to 16% too wide. Oxides' gaps may be further off.", "relaxation_energies": "Missed. 20 were too large by 0.17 eV on average (53% of the measured mean), as an offset and not a factor, and the other hybrids' were larger still. In GaN about 0.07 eV of that comes from how the measured ones are defined. Changes within a host were good to 28%, and those over 0.1 eV had the right sign in 96% of pairs. Ten phonon energies were 37% too low, largely as they leave out the ions beyond the cell.", "light": "Missed. All 16 energies were too low, by 0.45 eV on average (17%; DD-r²SCAN's missed by 12% and HISS's by 11%) and by up to 1.3 in ZnO, though changes over 0.2 eV within a host all had the right sign. Ten widths in GaN were within 11% on average, but their order was unreliable.", "cross_sections": "Missed badly. 30 of 44 got a value. The 16 that release under three times their relaxation energy were off by a median factor of 10, and by up to 10⁵. The other 14 were off by a median factor of about 6,000, and by up to 10¹⁰ or more, nearly all too low, as were all 7 at attractive centres.", "barriers": "Missed. The cross-sections' own had a value for only 11, which missed by 0.02 eV on average, or as much as their size. Of the 16 classical barriers on the curves, 8 were under 0.1 eV, and the rest were 0.12 to 2.3 eV. So a high barrier or a small cross-section here doesn't show that the real capture is slow."}, "known_error": "A random sample, of 69 levels of 25 defects, was repeated in HSE06 in a cell about twice as large, at one k-point. In gaps over 2 eV the levels moved by 0.3% of the gap on average, the relaxation energies by 1.5% of their mean and the barriers by 5% of theirs. In narrower gaps those were 1.3%, 7% and 27%, the last mostly in a few cases. Cross-sections typically moved under twofold, but at worst by over 10⁵ (in Ge). By the later, fuller set of those repeats, about one in nine distances between the minima, and one in seven Huang–Rhys factors, moved by 10% or more. Searching 26 crossings in all coordinates changed their barriers by about 20% of their mean, and lowered 5 by over 0.1 eV. In a small cell, VASP's HSE06 repeated 172 sums of the two relaxation energies to 0.3% of their mean in the wider gaps, and to 0.5% in the narrower. In one more it ended in another electronic state, and was 55% higher. A barrier that rests on an extended curve is rough. Searching 61 defects again, with three times the random moves, found a lower state at 7 of their 183 stable charges (4%).", "definitions": "Q is the mass-weighted distance along the straight line from the higher charge's minimum (x = 0) to the lower's (x = 1). A charge's relaxation energy is its energy at the other's structure above its own minimum. Its phonon energy is from the cell's curvature along Q about that minimum, and its Huang–Rhys factor counts the phonons in its relaxation. A barrier on the curves is the least classical energy at which the two states meet, with the carrier at its band's edge. Tunnelling or a crossing off the line can make a real activation energy far lower, and a repulsive centre's field adds to it. Marcus's is (released − λ)²/4λ, for the mean relaxation energy λ, where the two are within twofold. A capture is inverted if it releases more than the final charge's relaxation energy. Light's energies are vertical ones, between the level and that band's edge. They're given where they lie in the gap and both charges keep the carrier on the defect, and don't show that it glows. A width is at half height, for a Gaussian. It takes one vibration along the line for all those in the cell, and so is narrower than they would give wherever soft and stiff ones both take part. A cross-section is for direct capture by many phonons alone, into one final structure, and is the coefficient over √(3kT/m), with the density-of-states mass. It leaves out capture through excited or hydrogen-like states, other vibrations, Auger capture and light, so a real one can be far larger. The carrier is taken to be in its band, though many oxides trap holes by themselves. A host's atom between the sites, with an empty site beside it, has sometimes just swung aside by about 1 Å, with its bonds whole. A small v is a vacancy.", "notes_with_values_in_HSE06_unless_they_name_another_method": ["In this host HSE06 traps a hole with no defect, about 0.11 eV from its band's edge. So a defect binds one only by as much as its level is deeper than that.", "Some of these results are doubtful; see the notes after them."], "band_gap_eV": {"HSE06": 5.72, "DD-r²SCAN": 6.58, "HISS": 6.58, "r²SCAN": 4.59}, "level_above_valence_band_eV": {"HSE06": 2.97, "DD-r²SCAN": 3.46, "HISS": 3.63, "r²SCAN": 2.17}, "distance_between_the_minima_u½Å": {"HSE06": 4.72, "DD-r²SCAN": 4.66, "HISS": 4.61, "r²SCAN": 4.68}, "longest_move_of_an_atom_Å": {"HSE06": 0.43, "DD-r²SCAN": 0.42, "HISS": 0.41, "r²SCAN": 0.43}, "part_of_each_relaxation_energy_from_ions_beyond_the_cell_eV": 0.28, "states": [{"charge": 1, "net_spin_μB": 1, "structure_in_HSE06": "One N lies 0.88 Å from a 3-fold site of O, with 1 N at 1.36 Å, 2 Hf at 2.10 to 2.19 Å and 3 O at 2.63 to 2.72 Å. One N lies 0.67 Å from a 3-fold site of O, with 1 N at 1.36 Å, 3 Hf at 2.19 to 2.20 Å and 4 O at 2.56 to 2.76 Å. Those two atoms are 1.36 Å apart.", "relaxation_energy_eV": {"HSE06": 1.56, "DD-r²SCAN": 1.6, "HISS": 1.65, "r²SCAN": 1.44}, "phonon_energy_meV": {"HSE06": 21, "DD-r²SCAN": 22, "HISS": 23, "r²SCAN": 21}, "Huang_Rhys_factor": {"HSE06": 63.0, "DD-r²SCAN": 63.0, "HISS": 64.0, "r²SCAN": 59.0}}, {"charge": 0, "net_spin_μB": 0, "structure_in_HSE06": "One N lies between the sites, with 1 N at 1.48 Å, 3 Hf at 2.10 to 2.43 Å and 1 O at 2.72 Å. One N lies 0.34 Å from a 3-fold site of O, with 1 N at 1.48 Å, 3 Hf at 2.05 to 2.12 Å and 1 O at 2.53 Å. A 3-fold site of O is empty, 1.24 Å from the N and 2.51 Å from the N. Those two atoms are 1.48 Å apart.", "relaxation_energy_eV": {"HSE06": 1.19, "DD-r²SCAN": 1.22, "HISS": 1.24, "r²SCAN": 1.14}, "phonon_energy_meV": {"HSE06": 23, "DD-r²SCAN": 23, "HISS": 24, "r²SCAN": 23}, "Huang_Rhys_factor": {"HSE06": 42.0, "DD-r²SCAN": 44.0, "HISS": 44.0, "r²SCAN": 41.0}}], "electron_capture": {"reaction": "N_O–N_O(+1) + e⁻ → N_O–N_O(0)", "centre": "attractive", "energy_released_eV": {"HSE06": 2.75, "DD-r²SCAN": 3.12, "HISS": 2.94, "r²SCAN": 2.42}, "Marcus's_barrier_eV": {"HSE06": 0.34, "DD-r²SCAN": 0.52, "HISS": 0.39, "r²SCAN": 0.24}, "emitted_light_eV": {"HSE06": 1.56, "DD-r²SCAN": 1.89, "HISS": 1.71, "r²SCAN": 1.27}, "its_width_at_0_K_eV": {"HSE06": 0.43, "DD-r²SCAN": 0.43, "HISS": 0.44, "r²SCAN": 0.42}, "absorbed_light_that_frees_the_carrier_eV": {"HSE06": 4.31, "DD-r²SCAN": 4.71, "HISS": 4.59, "r²SCAN": 3.86}, "doubts_on_the_cross_section": "An attractive centre often captures much faster through its hydrogen-like states.", "direct_multiphonon_cross_section_at_300_K_cm²": {"HSE06": 1.2e-21, "DD-r²SCAN": 1.6e-24, "HISS": 1.1e-22, "r²SCAN": 1.8e-19}, "its_range_among_the_hybrids_in_decades": 2.9, "in_HSE06": {"coupling_eV_per_u½Å": 0.011, "coupling_taken_at": "N_O–N_O(0)", "Sommerfeld_factor_at_300_K": 10.0, "coefficient_at_300_K_cm³_per_s": 1.1e-14, "cross_section_cm²": {"150 K": 3.6e-22, "450 K": 6e-21}, "its_activation_energy_near_300_K_eV": 0.08}}, "hole_capture": {"reaction": "N_O–N_O(0) + h⁺ → N_O–N_O(+1)", "centre": "neutral", "energy_released_eV": {"HSE06": 2.97, "DD-r²SCAN": 3.46, "HISS": 3.63, "r²SCAN": 2.17}, "barrier_rests_on_an_extended_curve_in": "HSE06, DD-r²SCAN, HISS and r²SCAN", "Marcus's_barrier_eV": {"HSE06": 0.46, "DD-r²SCAN": 0.75, "HISS": 0.83, "r²SCAN": 0.15}, "emitted_light_eV": {"HSE06": 1.41, "DD-r²SCAN": 1.87, "HISS": 1.98, "r²SCAN": 0.73}, "its_width_at_0_K_eV": {"HSE06": 0.54, "DD-r²SCAN": 0.55, "HISS": 0.57, "r²SCAN": 0.51}, "absorbed_light_that_frees_the_carrier_eV": {"HSE06": 4.16, "DD-r²SCAN": 4.69, "HISS": 4.87, "r²SCAN": 3.31}, "doubts_on_the_cross_section": "With the coupling at N_O–N_O(0) instead, HSE06 gives 3.7e-20 cm².", "direct_multiphonon_cross_section_at_300_K_cm²": {"HSE06": 3.8e-19, "DD-r²SCAN": 9.4e-22, "HISS": 2.8e-22, "r²SCAN": 3.3e-16}, "its_range_among_the_hybrids_in_decades": 3.1, "in_HSE06": {"coupling_eV_per_u½Å": 0.0089, "coupling_taken_at": "N_O–N_O(+1)", "Sommerfeld_factor_at_300_K": 1.0, "coefficient_at_300_K_cm³_per_s": 2.5e-12, "cross_section_cm²": {"150 K": 4.3e-20, "450 K": 2.2e-18}, "its_activation_energy_near_300_K_eV": 0.11}}, "agreement_between_methods": {"the_level_lies": {"in the gap's upper half": "HSE06, DD-r²SCAN and HISS", "in the gap's lower half": "r²SCAN"}, "the_lower_barrier_on_the_curves_is": {"the hole's": "HSE06, DD-r²SCAN, HISS and r²SCAN"}, "the_electron's_capture_is": {"inverted": "HSE06, DD-r²SCAN, HISS and r²SCAN"}, "the_hole's_capture_is": {"inverted": "HSE06, DD-r²SCAN, HISS and r²SCAN"}, "range_of_λ_among_the_hybrids_as_percent_of_its_mean": 5}, "atoms_in_HSE06": {"orbital_that_takes_the_carrier": "By Löwdin's projections at x = 0.5 and one k-point, which can make like atoms differ, it has 47% on N1 (mostly p), 19% on N2 (mostly p) and 7% on Hf4 (mostly d), and 1% on the half of the atoms that is furthest from the defect.", "bonds_and_near_distances_that_change_most_Å_from_+1_to_0": ["Hf4–N1 3.007 → 2.425", "Hf5–N1 3.066 → 3.330", "O7–Hf4 2.199 → 2.352", "Hf4–N2 2.196 → 2.054", "Hf2–O6 2.145 → 2.269", "N1–N2 1.359 → 1.477"], "columns": "atom | place at x = 0, in Å from the defect's middle | move to x = 1, in Å | moments at x = 0 and 1, in μB | Bader charges likewise", "nearest_atoms": ["N1 | 0.08 0.23 -0.63 | -0.20 0.18 0.33 | 0.52 0.00 | -0.84 -1.18", "Hf1 | -1.24 -1.40 -0.81 | 0.07 0.05 0.05 | 0.03 0.00 | 2.64 2.62", "Hf2 | 1.88 1.36 -1.15 | -0.16 -0.06 0.07 | 0.03 0.00 | 2.74 2.73", "Hf3 | 1.39 -1.70 1.32 | 0.03 -0.04 0.02 | 0.05 0.00 | 2.73 2.72", "Hf4 | -1.55 0.93 1.79 | 0.09 -0.01 -0.14 | 0.05 0.00 | 2.75 2.69", "O1 | 0.57 -2.41 -0.53 | 0.08 0.04 -0.07 | 0.02 0.00 | -1.36 -1.37", "O2 | 2.56 -0.15 0.17 | -0.03 -0.03 0.03 | 0.01 0.00 | -1.39 -1.39", "O3 | -2.71 -0.17 0.19 | -0.06 -0.01 -0.02 | 0.00 0.00 | -1.41 -1.41", "O4 | 0.66 2.88 -0.52 | 0.04 0.11 -0.04 | 0.02 0.00 | -1.35 -1.35", "O5 | 0.13 2.07 2.15 | 0.05 -0.02 -0.04 | 0.00 0.00 | -1.35 -1.35", "Hf5 | -0.73 0.95 -3.50 | -0.01 0.00 -0.03 | 0.01 0.00 | 2.75 2.73", "O6 | 3.38 2.46 -2.22 | -0.04 -0.03 0.02 | 0.00 0.00 | -1.41 -1.41", "O7 | -2.61 2.42 3.00 | -0.01 0.04 -0.01 | 0.01 0.00 | -1.41 -1.41"]}, "curves_in_HSE06": {"columns": "x | Q in u½Å | the cell's energy in eV above its own minimum, of N_O–N_O(+1) | of N_O–N_O(0). Brackets mark a point that the curve leaves out, as one charge's electrons are changing their state there or before it, and a dash one that wasn't obtained.", "points": ["-1.38 | -6.52 | 2.616 | (4.665)", "-1.04 | -4.89 | 1.417 | 3.275", "-0.69 | -3.27 | 0.612 | 2.243", "-0.34 | -1.60 | 0.142 | 1.467", "0.00 | 0.00 | 0.000 | 0.908", "0.25 | 1.18 | 0.076 | 0.566", "0.50 | 2.36 | 0.307 | 0.282", "0.75 | 3.54 | 0.700 | 0.079", "1.00 | 4.72 | 1.273 | 0.000", "1.34 | 6.34 | (2.203) | 0.200", "1.58 | 7.44 | – | 0.647", "1.80 | 8.52 | – | 1.459", "2.01 | 9.50 | – | 2.672"]}, "host_crystal": {"primitive_cell_Å": ["5.1136 0.0000 -0.0068", "0.0000 5.1816 0.0000", "-0.8647 0.0000 5.2237"], "supercell_matrix": [[-1, 2, -1], [1, 2, 1], [2, -1, -1]], "nearest_image_Å": 12.4, "means_over_directions_in_r²SCAN": {"optical_permittivity": 4.55, "static_permittivity": 17.6, "mean_longitudinal_optical_phonon_meV": 83}, "masses_of_one_band_and_valley_in_HSE06": {"electron": {"density_of_states": 1.6, "harmonic_mean": 1.3}, "hole": {"density_of_states": 3.1, "harmonic_mean": 2.7}}}, "notes_on_the_results": {"notes_with_values_in_HSE06_unless_they_name_another_method": ["In N_O–N_O(0), N has left its site.", "N_O–N_O(0) is never the lowest charge (a negative U), by at least 0.34 eV: +1 and -2 are equal at 2.63 eV from the valence band's edge, though their lowest states and its own aren't all on one kind of site."]}, "run_times": ["HSE06 relaxation and search for lower electronic states in our DFT code, 3 runs (144 atoms): 31 to 39 s each on one H100.", "HSE06 in our DFT code: both charges' relaxations, the points of both curves, and the searches for lower electronic states (144 atoms): 228 s on one H100.", "HSE06 relaxation of the perfect supercell, and band edges in the primitive cell, in our DFT code (144 atoms): 19 s on one H200.", "HSE06 electron–phonon couplings with the band edges in our DFT code (144 atoms): 180 s on one H100.", "DD-r²SCAN in our DFT code: both charges' relaxations, the points of both curves, and the searches for lower electronic states (144 atoms): 278 s on one H100.", "DD-r²SCAN relaxation of the perfect supercell, and band edges in the primitive cell, in our DFT code (144 atoms): 17 s on one H200.", "HISS in our DFT code: both charges' relaxations, the points of both curves, and the searches for lower electronic states (144 atoms): 284 s on one H100.", "HISS relaxation of the perfect supercell, and band edges in the primitive cell, in our DFT code (144 atoms): 49 s on one H200.", "r²SCAN in our DFT code: both charges' relaxations, the points of both curves, and the searches for lower electronic states (144 atoms): 1,286 s on 32 vCPUs (Intel Xeon 6975P-C).", "r²SCAN relaxation of the perfect supercell, and band edges in the primitive cell, in our DFT code (144 atoms): 20 s on 32 vCPUs (AMD EPYC)."]}